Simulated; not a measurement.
{"formula": "C14H8Li2O4", "space_group": "P2_1/c", "property": "lattice thermal conductivity", "of": {"temperature_K": 300}, "method": {"name": "the phonons' Boltzmann equation with three-phonon, four-phonon and isotope scattering, and wave-like tunnelling between branches, on forces from r²SCAN+rVV10", "program": "The DFT code, phono3py 4.13 and FourPhonon 1.3, with our own scripts for the force constants", "known_error": "In our tests near 300 K, some in PBEsol, crystals that were too anharmonic for this method or had imaginary modes came out at 0.3 to 4 times the measured value."}, "notes": ["An element's sites are numbered in the order in which the structure lists them.", "Wavevectors q are in the reciprocal axes of the conventional cell.", "The remaining notes are on the crystal's structure and ground state.", "The gap in r²SCAN+rVV10 is typically 20 to 30% too narrow, by our tests."], "caution": "Some of these results are doubtful; see the notes after them.", "values": {"conductivity_W_per_m_K": null}, "structure": {"cell": {"a": 12.675, "b": 5.183, "c": 8.044, "beta": 98.77}, "sites": [["Li", "4e", 0.0103, 0.1095, 0.1515], ["H", "4e", 0.2284, 0.5936, 0.4264], ["H", "4e", 0.2566, 0.2007, 0.2049], ["H", "4e", 0.411, 0.6374, 0.3712], ["H", "4e", 0.4411, 0.1575, 0.1579], ["C", "4e", 0.1209, 0.6071, 0.1117], ["C", "4e", 0.2295, 0.5571, 0.0682], ["C", "4e", 0.2751, 0.74, 0.9737], ["C", "4e", 0.2908, 0.1549, 0.6312], ["C", "4e", 0.3794, 0.7152, 0.9451], ["C", "4e", 0.3959, 0.1774, 0.6043], ["C", "4e", 0.4435, 0.5089, 0.0124], ["O", "4e", 0.0782, 0.6788, 0.5666], ["O", "4e", 0.0785, 0.0571, 0.6971]], "relaxed_in": "r²SCAN+rVV10", "starting_structure": "a measured one from the Crystallography Open Database"}, "ground_state": {"method": "r²SCAN+rVV10", "program": "dft", "energy_above_hull_meV_per_atom": 144, "magnetic_order": "none"}, "notes_on_the_results": {"notes": ["The conductivity isn't settled, since the calculation gives its phonons a mean width of 9.3% of their frequencies, which is too wide for the method, whose limit is 8%. That width may be the method's error, since the crystal has stiff bonds, with phonons up to 3201 cm⁻¹, and where such bonds swing, as in a molecular ion, this method can overstate four-phonon scattering. Without four-phonon scattering, whose calculated rates are unsure once they are so high, the mean width would be 2.5%. The fitted force constants give no imaginary phonon.", "The solution itself came to 1.83 W/(m K), as a mean over directions. That and the figures below may be far off, and count as no values. In our tests, crystals that were too anharmonic mostly came out at 0.4 to 0.9 times their measured conductivities, but CuI at 4 times. The force constants were fitted to the forces in 70 randomly displaced supercells, with Born charges found by perturbation theory with r²SCAN.", "By direction, the solution came to 2.92 W/(m K) along a, 1.65 along b and 1.19 along c, and its principal values are 0.70, 1.65 and 3.15. The lowest lies 18° from the normal to a and b.", "The heat capacity is 1.78 MJ/(m³ K). In displacements as large as classical thermal motion's, the cubic forces are 12% of the harmonic ones. The strongest bonds set that figure, which says little of a loosely held atom. Over all the modes, most of which carry little heat, the phonons' widths are on average 9.3% of their frequencies, and would be 2.5% without four-phonon scattering. Four-phonon collisions make 33% of the scattering of those that carry the heat.", "Half of the heat is carried by phonons below 64 cm⁻¹, and nine tenths below 260, in a spectrum that reaches 3201 and whose widest gap runs from 1645 to 3163. Half is carried by free paths of over 3.7 nm, in modes that hold 1.7% of the heat capacity. Half is carried by phonons that are faster than 2.4 km/s, and half by those that live longer than 1.6 ps. These medians follow whichever modes still carry the heat, so more scattering can raise them. Those figures are of the mean over directions. In the worst one, half of the heat is carried by modes that hold 0.42% of the heat capacity, and the carriers' velocities have a median component that way of 1.5 km/s, and their lifetimes a median of 2.0 ps. In the best, those are 1.3%, 2.6 km/s and 1.2 ps.", "By frequency, in steps of 50 cm⁻¹ from zero, the shares of the heat are 39, 25, 9, 4, 12, 5, 0 and 3%, with 4% above 400. By branch, counted from the lowest at each wavevector, the first 6 carry 13, 22, 9, 6, 1 and 5%, and the other 162 together 43%.", "These are the 8 modes with the largest shares of the heat on this mesh of 63 wavevectors, each with its number of equivalent wavevectors, its frequency, speed and lifetime, and their joint share: branch 2 at q = (0, 1/7, 1/3), ×4, 43 cm⁻¹, 4.8 km/s, 2.4 ps, 6.4%; branch 2 at q = (0, 0, 1/3), ×2, 36 cm⁻¹, 3.4 km/s, 5.6 ps, 5.4%; branch 2 at q = (0, 1/7, 0), ×2, 24 cm⁻¹, 2.6 km/s, 14 ps, 4.5%; branch 1 at q = (1/3, 1/7, 0), ×4, 27 cm⁻¹, 2.4 km/s, 6.3 ps, 3.2%; branch 1 at q = (1/3, 0, 0), ×2, 20 cm⁻¹, 2.3 km/s, 10 ps, 2.6%; branch 3 at q = (0, 0, 1/3), ×2, 53 cm⁻¹, 4.5 km/s, 1.6 ps, 2.6%; branch 4 at q = (1/3, 0, 0), ×2, 53 cm⁻¹, 3.7 km/s, 5.3 ps, 2.6%; branch 3 at q = (0, 1/7, 0), ×2, 42 cm⁻¹, 4.3 km/s, 3.0 ps, 2.6%. The modes nearest Γ also stand for the longer waves that the mesh misses, so their shares, and those of the lowest frequencies, depend on the mesh. The four-phonon rates are sampled at random, so the lifetime and share of a mode that is scattered mostly that way can be far off.", "It would be 36% higher without four-phonon scattering, the same with one isotope of each element, and the same by relaxation times, which treat every collision as resisting the flow. Tunnelling between modes gives 57% of it, or 1.1 W/(m K), which is left out of the shares of the heat above. Our own correction for the longest sound waves, which phono3py's mesh samples poorly, gives 7% of the conductivity. In grains of 100 nm, whose walls scatter every phonon, it is 1.77 W/(m K), or 97% as much. That includes 1.1 W/(m K) of tunnelling, which was calculated again with the walls' scattering added to the modes' widths. Of the heat in those grains, tunnelling aside, half is carried below 74 cm⁻¹ and nine tenths below 260, and the lowest three branches carry 41%. With tunnelling, the conductivity within such a grain is 2.82 W/(m K) along a, 1.59 along b and 1.15 along c. Tunnelling isn't calculated again for the mean values without four-phonon scattering and with one isotope of each element, but is held at 1.1 W/(m K).", "By the fitted force constants, the lowest optical mode at Γ is 61 cm⁻¹, with 69% of its kinetic energy on C (18% on C5 and 18% on C7) and 22% on O (12% on O1 and 11% on O2); and the lowest mode of the waves that double the cell, at q = (1/2, 0, 0), is 27 cm⁻¹, moving the atoms mostly along c, with 48% of its kinetic energy on O (24% on O2 and 24% on O1), 40% on C (15% on C1) and 10% on Li. Under 40 cm⁻¹ the fit can be off by tens of cm⁻¹, and can hide a weak instability. A mode can be low because its atoms are heavy, so these shares needn't show which atom is held most loosely.", "At 300 K its phonons are strongly damped. Heat then also shifts their frequencies, which is left out, and can change the value by a third or more. The widths and the four-phonon share may be too high, and the conductivity too low, since the crystal has stiff bonds, with phonons up to 3201 cm⁻¹, and where such bonds swing, as in a molecular ion, this method can overstate four-phonon scattering. Hydrogen's zero-point motion is large, and its effect on the force constants is left out. In our test, r²SCAN gave LiH 1.5 times its measured conductivity, and NaH 3 times a pressed pellet's.", "In its harmonic spectrum, by frozen waves, a mode at Γ or on the zone's boundary is too soft, beside the calculation's noise, to be sure of its frequency or that it's real."]}, "run_times": {"this_property": ["Drawing of randomly displaced supercells: 10 s on 4 vCPUs (AMD EPYC).", "r²SCAN+rVV10 single point, 74 runs: from 6 s (168 atoms, 2 k-points) to 47 s (224 atoms, 3 k-points) on 16 vCPUs, summing to 18 min.", "r²SCAN DFPT permittivity and Born charges with their ground state (56 atoms, 18 k-points, further k-points of its own for the field's response): 31 s on 16 vCPUs (AMD EPYC).", "phono3py and FourPhonon, phonon Boltzmann transport with three-phonon scattering and randomly sampled four-phonon processes, after a fit of force constants to given forces (56 atoms, 63 three-phonon q-points): 24 min on 32 vCPUs (AMD EPYC).", "Together these used 18 vCPU-hours."]}}